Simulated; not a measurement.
{"formula": "MgNiRuSn", "space_group": "F-43m", "property": "Bader charges", "method": {"name": "r²SCAN, with Bader's analysis of the density", "program": "our DFT code", "known_error": "In our tests on over 100 crystals, our DFT code's and VASP's mean charges of an element differed by 0.01 e in the median, and by about 0.3 e at most, in perchlorates, where our DFT code's match a calculation with all the electrons."}, "notes": ["A Bader charge is not an oxidation state: in a salt it's usually smaller, and in an alloy it also counts how the atoms share the space.", "Our own script averages the atoms' charges, and gives any maximum of the density on a bond between two like atoms of a non-metal or metalloid to those atoms.", "Electrons between the atoms, as in an electride, count as an atom's unless the density has a maximum there.", "The values leave out spin–orbit coupling."], "structure": {"cell": {"a": 6.203}, "sites": [["Mg", "4a", 0, 0, 0], ["Ni", "4c", 0.25, 0.25, 0.25], ["Ru", "4d", 0.75, 0.75, 0.75], ["Sn", "4b", 0.5, 0.5, 0.5]], "relaxed_in": "r²SCAN", "starting_structure": "a calculated one from the Open Quantum Materials Database"}, "values": {"mean_charges_e": {"Mg": 1.6, "Ni": -0.56, "Ru": -1.24, "Sn": 0.2}, "mean_basin_volumes_Å3": {"Mg": 5.1, "Ni": 15.3, "Ru": 21.3, "Sn": 17.9}}, "ground_state": {"method": "r²SCAN", "program": "our DFT code", "energy_above_hull_meV_per_atom": 44, "magnetic_order": "none"}, "run_times": {"this_property": ["Our DFT code, r²SCAN single point with Bader charges (4 atoms, 15×15×15 k-mesh): 16 s on 4 vCPUs (AMD EPYC)."]}}